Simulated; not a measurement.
{"material": "amorphous Ge₂₀As₇Te₄₄Se₂₉", "family": "selector and phase-change alloys", "design": {"base": "Te", "second": "Ge", "second_percent": 20, "third": "Se", "third_percent": 29, "fourth": "As", "fourth_percent": 7}, "nominal_atomic_percent": {"As": 7.0, "Ge": 20.0, "Se": 29.0, "Te": 44.0}, "method": "One cell of this glass, which learned potentials quenched from the melt and DFT then relaxed. One cell's values scatter about the glass's. The melts were cooled under a load, which was chosen to bring six trial glasses near their measured densities. So fast a quench leaves more disorder than a real glass has, and the composition may really crystallise or unmix. VASP then calculated the cells in r²SCAN+rVV10 at one k-point, without spin. A cell counts as relaxed if no force is over 0.15 eV/Å. A learned potential proposes how the ions follow a strain or a field, and directions in which it slides are pinned. That can leave one cell's modulus a fifth too high. The moduli are Voigt's averages, an upper bound. Neighbours are counted within 0.4 Å of the sum of their covalent radii but not across four-membered rings, and their means are over the atoms. The mean bond length averages each kind of bond's median. The formation energy is from the elements' crystals and molecules, whose runs had their own cutoff and k-meshes, with no correction. The electrons' responses are plain r²SCAN's. The spectrum is of independent electrons on a finer mesh, with the empty bands raised by HSE06's shift. Tauc's line is fitted where α is 100,000 to 400,000 per cm. The index is at 1550 nm, from that spectrum alone. The index leaves out the defects' absorption, below the Tauc gap or under 0.25 eV in r²SCAN. A nearly gapless cell's index can be a fifth from the others'.", "check_against_measurements": {"summary": "Against measurements on chalcogenide films and glasses, this method's mean error, and its root-mean-square error in a change, were: density 3% low and 4% (32 cases, and 1 with no value); Young's modulus 14% low and 20% (32 cases); index 7% high and 11% (18 cases); dielectric constant κ 4% high and 24% (8 cases, and 2 with no value); Tauc gap 22% low and 29% (27 cases). Over amorphous materials of all sorts, they were 1% high and 2% for 50 bond lengths, and 1% high and 13% for 53 coordination numbers. Between like materials the Tauc gap did no better than predicting no change. There were too few cases to judge dielectric constant κ. No formation energy or thermal conductivity was compared.", "properties": {"density": {"bar": "met", "least_change_taken_as_resolved": "10%"}, "Young's modulus": {"bar": "missed, with an error in a change of 20%, against a bar of 13% and 44% for predicting no change", "least_change_taken_as_resolved": "22%"}, "refractive index": {"bar": "missed, with an error in a change of 11%, against a bar of 3.5% and 22% for predicting no change", "least_change_taken_as_resolved": "13%"}, "mean bond length": {"bar": "missed, with an error in a change of 2.7% among films, against a bar of 2% and 22% for predicting no change", "least_change_taken_as_resolved": "4%"}, "mean coordination number": {"bar": "missed, with an error in a change of 13% (15% among films), against a bar of 10% and 69% for predicting no change", "least_change_taken_as_resolved": "17%"}}, "failed": {"Tauc gap, between like materials": "an error in a change of 29%, against a bar of 9% and 24% for predicting no change"}}, "atoms_in_the_cell": {"As": 8, "Ge": 20, "Se": 29, "Te": 44}, "density_g_per_cm3": 4.916, "youngs_modulus_gpa": 16.583, "mean_coordination": 2.475, "mean_bond_length_angstrom": 2.545, "formation_energy_ev_per_atom": -0.028, "static_dielectric_constant": 13.392, "refractive_index": 3.173, "tauc_gap_ev": 1.138, "bulk_modulus_gpa": 14.033, "shear_modulus_gpa": 6.363, "electronic_dielectric_constant": 9.404, "hse06_gap_between_levels_at_gamma_ev": 1.246, "failures": [], "structure_from_the_learned_potential": {"cubic_cell_side_angstrom": 14.935, "positions_angstrom": {"As": [[11.958, 3.274, 12.642], [3.08, 0.573, 8.2], [13.021, 6.742, 5.079], [5.698, 6.442, 6.703], [6.365, 9.201, 11.69], [5.169, 11.422, 11.779], [9.744, 14.459, 9.896], [3.675, 14.312, 2.531]], "Ge": [[8.593, 12.532, 12.825], [7.589, 13.25, 1.335], [5.619, 7.081, 1.402], [8.862, 4.076, 11.563], [14.425, 2.147, 10.136], [8.796, 2.019, 7.849], [14.925, 10.387, 0.819], [14.879, 6.068, 11.009], [2.604, 12.726, 14.421], [14.419, 7.162, 14.73], [1.738, 14.557, 11.357], [12.015, 8.958, 5.423], [5.33, 10.05, 8.417], [8.909, 5.523, 6.196], [5.445, 5.39, 12.668], [11.778, 1.977, 5.603], [2.487, 2.743, 3.357], [6.543, 7.926, 4.904], [7.032, 10.045, 0.496], [14.902, 9.53, 7.379]], "Se": [[7.63, 9.968, 5.486], [8.921, 11.334, 1.494], [1.775, 11.817, 1.512], [7.702, 6.09, 12.157], [0.708, 13.291, 13.113], [0.519, 9.117, 13.816], [7.845, 7.78, 1.078], [14.301, 4.39, 9.35], [0.639, 13.516, 9.548], [10.974, 4.766, 10.806], [3.681, 10.793, 9.967], [7.702, 6.454, 8.014], [10.957, 9.543, 3.39], [13.491, 10.756, 5.905], [3.772, 14.726, 0.114], [12.077, 7.703, 14.802], [8.559, 14.573, 7.761], [8.454, 6.666, 4.147], [3.812, 10.817, 13.648], [7.936, 13.051, 10.621], [4.266, 7.948, 7.857], [7.362, 9.671, 9.569], [1.501, 1.988, 11.35], [6.892, 13.652, 14.014], [12.562, 1.304, 11.366], [12.866, 11.564, 0.653], [14.862, 9.08, 2.83], [10.765, 13.48, 13.194], [11.147, 2.302, 7.916]], "Te": [[10.605, 8.816, 7.6], [1.948, 3.573, 0.932], [5.242, 14.347, 9.125], [11.233, 7.238, 2.202], [5.566, 12.532, 2.849], [8.731, 0.51, 2.071], [14.69, 0.596, 8.026], [5.696, 2.957, 13.578], [8.55, 9.881, 13.057], [4.339, 14.705, 11.704], [4.562, 2.615, 7.557], [12.762, 3.914, 2.085], [4.547, 8.516, 3.299], [3.491, 14.198, 5.955], [14.605, 9.886, 9.997], [12.267, 11.445, 13.064], [14.907, 5.003, 13.359], [5.505, 4.697, 2.426], [12.941, 7.806, 10.631], [4.856, 1.573, 3.301], [7.389, 3.814, 0.636], [3.878, 5.084, 10.573], [0.649, 1.24, 0.271], [2.4, 4.268, 7.185], [7.407, 2.596, 9.987], [0.42, 1.251, 4.053], [2.212, 7.307, 10.56], [2.682, 5.032, 4.563], [1.218, 12.745, 5.58], [5.744, 11.523, 6.262], [9.912, 11.492, 7.367], [2.27, 10.336, 6.533], [12.795, 1.718, 0.405], [0.639, 6.721, 2.07], [11.446, 5.668, 6.961], [4.182, 7.138, 14.147], [7.921, 3.123, 5.655], [11.891, 14.4, 4.896], [11.592, 12.678, 9.204], [9.6, 2.339, 13.405], [9.197, 14.266, 4.509], [10.538, 3.34, 3.684], [14.897, 6.976, 6.89], [14.197, 2.953, 5.956]]}}, "structure_relaxed_by_dft": {"cubic_cell_side_angstrom": 14.983, "positions_angstrom": {"As": [[12.031, 3.448, 12.604], [2.937, 0.399, 8.458], [12.917, 6.64, 5.242], [5.59, 6.54, 6.65], [6.43, 9.209, 11.661], [5.244, 11.451, 11.764], [9.863, 14.467, 9.836], [3.826, 14.17, 2.556]], "Ge": [[8.734, 12.523, 12.808], [7.821, 13.283, 1.269], [5.652, 7.068, 1.359], [8.856, 4.121, 11.591], [14.54, 2.224, 10.262], [8.886, 2.015, 7.88], [0.038, 10.413, 0.843], [14.924, 6.172, 11.066], [2.69, 12.722, 14.471], [14.488, 7.168, 14.831], [1.68, 14.592, 11.438], [11.989, 8.922, 5.548], [5.286, 10.115, 8.393], [8.82, 5.549, 6.285], [5.395, 5.461, 12.623], [11.925, 1.991, 5.653], [2.511, 2.731, 3.349], [6.513, 8.031, 4.914], [7.127, 10.077, 0.423], [14.977, 9.564, 7.369]], "Se": [[7.565, 10.125, 5.409], [9.098, 11.319, 1.37], [1.912, 11.737, 1.513], [7.672, 6.134, 12.157], [0.749, 13.297, 13.238], [0.493, 9.145, 13.867], [7.868, 7.786, 1.079], [14.344, 4.449, 9.439], [0.193, 13.647, 9.855], [10.944, 4.83, 10.764], [3.672, 10.87, 9.986], [7.516, 6.375, 8.088], [10.924, 9.51, 3.483], [13.49, 10.733, 5.939], [3.836, 14.723, 0.202], [12.136, 7.712, 14.934], [8.595, 14.622, 7.752], [8.387, 6.678, 4.212], [3.907, 10.836, 13.659], [8.063, 13.055, 10.599], [4.163, 8.054, 7.827], [7.342, 9.718, 9.492], [1.567, 2.005, 11.495], [7.052, 13.683, 14.02], [12.653, 1.402, 11.454], [12.958, 11.6, 0.72], [14.805, 9.1, 2.844], [10.935, 13.435, 13.153], [11.245, 2.229, 7.967]], "Te": [[10.446, 8.851, 7.641], [2.16, 3.587, 0.885], [5.295, 14.395, 9.239], [11.237, 7.249, 2.26], [5.847, 12.525, 2.814], [8.984, 0.466, 2.032], [14.728, 0.638, 8.153], [5.58, 2.984, 13.394], [8.636, 9.856, 13.002], [4.3, 14.551, 11.798], [4.399, 2.512, 8.02], [12.744, 4.017, 2.108], [4.502, 8.448, 3.26], [3.19, 14.541, 6.012], [14.635, 9.932, 9.996], [12.395, 11.378, 13.188], [0.092, 5.054, 13.406], [5.538, 4.665, 2.342], [12.962, 7.85, 10.602], [4.848, 1.458, 3.334], [7.286, 3.654, 0.457], [3.79, 5.25, 10.563], [0.682, 1.274, 0.461], [2.375, 4.264, 7.303], [7.494, 2.52, 10.045], [0.26, 1.426, 3.735], [2.146, 7.505, 10.576], [2.91, 4.926, 4.682], [1.101, 12.847, 5.539], [5.646, 11.616, 6.253], [9.896, 11.552, 7.248], [2.271, 10.476, 6.46], [12.888, 1.897, 0.371], [0.736, 6.82, 2.1], [11.305, 5.732, 7.179], [4.157, 7.159, 14.184], [7.948, 3.113, 5.71], [12.107, 14.483, 4.87], [11.64, 12.668, 9.073], [9.732, 2.436, 13.432], [9.413, 14.287, 4.493], [10.593, 3.352, 3.786], [14.963, 7.018, 6.801], [14.35, 2.964, 6.002]]}}, "run_times": ["melt and quench on a learned NEP in LAMMPS, and an anneal on PET-MAD-S 1.6, 6 runs (99 to 101 atoms): 894 to 1,265 s each on 4 vCPUs (AMD EPYC).", "r²SCAN+rVV10 relaxation in VASP, 6 runs (99 to 101 atoms): 772 to 1,892 s each on 16 vCPUs (AMD EPYC, Intel Xeon).", "r²SCAN response to a field in VASP, 4 runs (99 to 101 atoms): 2,836 to 3,183 s each on 16 vCPUs (AMD EPYC).", "r²SCAN+rVV10 force constants in VASP, 4 runs (99 to 101 atoms): 518 to 872 s each on 16 vCPUs (AMD EPYC, Intel Xeon).", "r²SCAN+rVV10 elastic constants in VASP, 6 runs (99 to 101 atoms): 1,034 to 1,313 s each on 16 vCPUs (AMD EPYC, Intel Xeon).", "HSE06 levels in VASP, 4 runs (99 to 101 atoms): 154 to 253 s each on 16 vCPUs (AMD EPYC, Intel Xeon).", "r²SCAN optical spectrum in VASP, 4 runs (99 to 101 atoms): 630 to 1,113 s each on 16 vCPUs (AMD EPYC)."]}